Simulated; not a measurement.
{"formula": "Eu3Ga4Ge6", "space_group": "C2/m", "property": "relaxed structure and formation energy", "method": {"name": "r²SCAN", "program": "dft", "known_error": "On alloys and other crystals with few anions or none in our tests, it missed measured formation enthalpies by 0.05 eV per atom and volumes by 1.5% on average. Its competing phases and elements may have used any of our builds. Put on one zero, their energies agreed within 0.13 meV per atom in nine of ten, but about one magnetic run in fifty ended in another state."}, "notes": ["A learned potential took the relaxation's first steps, and DFT finished it. No distortion of lower symmetry was looked for, except any that an order of spins or orbitals brings, so the crystal may be unstable against one.", "The hull is built from a list of measured and predicted phases of these elements, in the same method. Most of those were relaxed by a learned potential and then loosely by DFT, which in a few left the potential's cell as it was.", "The states at the Fermi level are averaged over about 0.1 eV.", "A label such as Eu1 counts that element's sites, in the structure's order.", "Our list of phases has no other structure of this formula, so none was compared.", "r²SCAN puts Eu's filled 4f levels too high, which narrows the gap of a compound of divalent Eu or closes it, and its volume can be 5% too small.", "r²SCAN can choose the wrong magnetic order in a metal."], "caution": "Some of these results are doubtful; see the notes after them.", "structure": {"cell": {"a": 24.106, "b": 4.314, "c": 10.915, "beta": 91.51}, "sites": [["Eu", "4i", 0.0228, 0, 0.3343], ["Eu", "4i", 0.144, 0, 0.6014], ["Eu", "4i", 0.3258, 0, 0.9554], ["Ga", "4i", 0.0767, 0, 0.0845], ["Ga", "4i", 0.2586, 0, 0.2429], ["Ga", "4i", 0.3616, 0, 0.6201], ["Ga", "4i", 0.4341, 0, 0.2256], ["Ge", "4i", 0.1055, 0, 0.8651], ["Ge", "4i", 0.1521, 0, 0.2615], ["Ge", "4i", 0.2093, 0, 0.8552], ["Ge", "4i", 0.2734, 0, 0.4734], ["Ge", "4i", 0.4471, 0, 0.4645], ["Ge", "4i", 0.4765, 0, 0.8971]], "relaxed_in": "r²SCAN", "before_relaxation": {"source": "a measured one from the Crystallography Open Database", "space_group": "C2/m", "cell": {"a": 24.136, "b": 4.312, "c": 11.017, "beta": 91.68}, "sites": [["Eu", "4i", 0.023, 0, 0.3309], ["Eu", "4i", 0.1447, 0, 0.6018], ["Eu", "4i", 0.3257, 0, 0.9553], ["Ga", "4i", 0.077, 0, 0.0828], ["Ga", "4i", 0.2592, 0, 0.245], ["Ga", "4i", 0.3623, 0, 0.6193], ["Ga", "4i", 0.4342, 0, 0.2258], ["Ge", "4i", 0.1049, 0, 0.8639], ["Ge", "4i", 0.152, 0, 0.2622], ["Ge", "4i", 0.2089, 0, 0.8557], ["Ge", "4i", 0.2739, 0, 0.4749], ["Ge", "4i", 0.4485, 0, 0.4645], ["Ge", "4i", 0.4765, 0, 0.8979]]}}, "values": {"formation_energy_eV_per_atom": -0.507, "energy_above_hull_meV_per_atom": 0, "cohesive_energy_eV_per_atom": 3.68, "band_gap_eV": 0.0, "states_at_fermi_level_per_eV_per_atom": 0.21, "unenhanced_sommerfeld_coefficient_mJ_per_K2_per_mol_of_atoms": 0.49, "density_g_per_cm3": 6.85, "volume_Å3_per_atom": 21.82, "magnetic_order": "ferromagnetic", "kind_of_order_is_decided_in_this_method": false, "net_moment_μB_per_formula_unit": 20.9, "dimensions_of_bonding": 3, "is_polar": false, "nearest_neighbours_Å": {"Ge–Ge": 2.49, "Ga–Ge": 2.51, "Eu–Ge": 2.99, "Eu–Ga": 3.05}, "neighbours": {"Eu1": "5 Ga (1 at 3.05, 2 at 3.24 and 2 at 3.55 Å), 8 Ge (7 at 3.15 to 3.32 and 1 at 3.74 Å) and 1 Eu at 3.81 Å", "Eu2": "8 Ge at 3.05 to 3.72 Å and 6 Ga (2 at 3.24, 2 at 3.46 and 2 at 3.58 Å)", "Eu3": "7 Ge at 2.99 to 3.33 Å and 5 Ga (2 at 3.23, 1 at 3.57 and 2 at 3.64 Å) [1 more Ge at 3.70 Å]", "Ga1": "4 Ge (1 at 2.51, 2 at 2.52 and 1 at 2.62 Å) and 3 Eu (1 at 3.05 and 2 at 3.23 Å)", "Ga2": "4 Ge (1 at 2.53, 2 at 2.54 and 1 at 2.58 Å) and 5 Eu (1 at 3.57, 2 at 3.58 and 2 at 3.64 Å)", "Ga3": "4 Ge (2 at 2.54, 1 at 2.63 and 1 at 2.71 Å) and 4 Eu (2 at 3.24 and 2 at 3.55 Å)", "Ga4": "4 Ge (2 at 2.55, 1 at 2.57 and 1 at 2.62 Å) and 4 Eu (2 at 3.24 and 2 at 3.46 Å)", "Ge1": "1 Ge at 2.51 Å, 3 Ga (1 at 2.51 and 2 at 2.55 Å) and 4 Eu (1 at 3.05, 2 at 3.33 and 1 at 3.74 Å)", "Ge2": "4 Ga (2 at 2.54, 1 at 2.58 and 1 at 2.62 Å), 4 Eu (1 at 3.24, 2 at 3.26 and 1 at 3.72 Å) and 1 Ge at 3.68 Å", "Ge3": "1 Ge at 2.51 Å, 2 Ga at 2.54 Å and 4 Eu (1 at 2.99, 2 at 3.12 and 1 at 3.15 Å)", "Ge4": "2 Ge at 2.51 Å, 2 Ga at 2.53 and 2.63 Å and 3 Eu (2 at 3.06 and 1 at 3.45 Å)", "Ge5": "2 Ga at 2.62 and 2.71 Å, 1 Ge at 2.65 Å and 6 Eu (4 at 3.15 and 2 at 3.18 Å)", "Ge6": "1 Ge at 2.49 Å, 3 Ga (2 at 2.52 and 1 at 2.57 Å) and 2 Eu at 3.32 Å [1 more Eu at 3.70 Å]"}, "shortest_distances_of_other_pairs_Å": {"Ga–Ga": 3.94}, "lowest_mixture_of_other_formulas": [{"formula": "EuGaGe", "space_group": "P6_3/mmc", "share_of_atoms": 0.462, "formation_energy_eV_per_atom": -0.706, "structure_is_from": "the Materials Project"}, {"formula": "EuGa2Ge3", "space_group": "Cmc2_1", "share_of_atoms": 0.462, "formation_energy_eV_per_atom": -0.391, "structure_is_by_analogy": true}, {"formula": "Ge", "share_of_atoms": 0.077}], "energy_above_that_mixture_meV_per_atom": -1}, "measured": ["Measured at an unlisted temperature: a = 24.136 Å, b = 4.312 Å, c = 11.017 Å and β = 91.68° (Zhuravleva et al., Chemistry - A European Journal 10, 3197, 2004; COD 1537097). The relaxed volume is 1.0% smaller. In the measured cell, the relaxed fractional coordinates put every atom within 0.04 Å of its measured place.", "Measured: volume 22.04 Å³/atom (diffraction)."], "notes_on_the_results": {"notes": ["The formation energy is relative to distorted bcc Eu (antiferromagnetic in r²SCAN), α-Ga and diamond Ge.", "The relaxed crystal is itself among the listed phases, one from the Materials Project, and the Materials Project or the COD lists a sample in its space group.", "The magnetic order is undecided, since the lowest states are too close to rank with confidence."]}, "run_times": {"relaxation_and_ground_state": ["The learned potential PET-OMat, first guess at the structure, which DFT may not use (26 atoms): 11 s on 4 vCPUs (AMD EPYC).", "r²SCAN single point, 49 runs (spin-polarised): from 18 s (26 atoms, 24 k-points) to 2.6 min (52 atoms, 96 k-points) on 16 vCPUs (AMD EPYC), summing to 40 min.", "r²SCAN relaxation (26 atoms, 80 k-points, spin-polarised, 6 steps): 96 s on 16 vCPUs (AMD EPYC).", "r²SCAN single point with band energies (26 atoms, 192 k-points, bands at 130 k-points, spin-polarised): 2.4 min on 16 vCPUs (AMD EPYC).", "Together these used 12 vCPU-hours."]}}